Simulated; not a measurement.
{"material": "amorphous Ga₀.₈Sc₀.₂O₁.₅ on 4H-SiC", "family": "amorphous insulators on GaN and silicon carbide", "design": {"channel": "4H-SiC", "host": "Ga", "guest": "Sc", "share": 0.2, "nitrogen": 0}, "what": "one cell of amorphous Ga₀.₈Sc₀.₂O₁.₅", "formula": "Ga40Sc10O75", "method": "Quenched from the melt with the learned potential PET-MAD, which also gave the vibrations, and relaxed with its cell in r²SCAN (our DFT code). The gap with vibrations is from one snapshot, so its difference from the gap at rest is noisy. A gap is at Γ. It passes over one filled level for every 20 anions, and up to as many empty ones that are spread over fewer than ten atoms. The optical permittivity is from r²SCAN in VASP.", "check_against_measurements": {"summary": "Barriers for holes were compared with 18 photoemission values from three groups, mostly of simple oxides on GaN. A change of insulator within one group's values was 0.63 eV off, against 1.03 eV for predicting no change, but among the metal oxides alone it was hardly better than predicting no change. Barriers for electrons failed the same check (1.6 eV off, no better than no change), and oxynitrides, the interface's own dipole and the other properties are unchecked.", "properties": {"barrier for holes": {"bar": "missed, with an error in a change of 0.63 eV, where 0.5 was allowed and predicting no change gives 1.03", "least_change_taken_as_resolved": "0.65 eV"}}, "failed": {"barrier for electrons": "an error in a change of 1.63 eV, against a bar of 0.50 and 1.60 for predicting no change"}}, "known_limit": "Against 12 measured cases on GaN and SiC, ten of this method's conduction edges were within about 0.8 eV, as often high as low. MgO's was about 3 eV too low, and that of an oxide of Al and Ti 1.5 eV too high. So a change in the barrier for electrons between insulators was no better than predicting none.", "caveats": ["By our own rule, a cell is partly crystallised if its cations' strongest Bragg peak is over half a perfect crystal's. Glassy ones have 0.15 to 0.4 of it, and some lie between.", "The hybrid's gaps of these glasses can miss those of real films by about 2 eV either way. Silica's is 9.9 eV against a measured 8.9 (Afanas'ev and Stesmans, 2000), and MgO's barriers on GaN are 2.3 eV for holes and 0.1 for electrons, against a measured 1.2 and 2.8 (Supardan and colleagues, 2019)."], "quench_ps": 14.7, "partly_crystallised": false, "density_g_cm3": 4.738, "optical_permittivity_zz": 3.529, "gap_ev": {"r2scan": 3.065, "hse06": 4.189, "dielectric_dependent_pbe0": 5.26, "dielectric_dependent_pbe0_with_vibrations": 4.915}, "cations": {"Ga": {"anions_around": 4.475, "median_bond_angstrom": 1.891}, "Sc": {"anions_around": 6.1, "median_bond_angstrom": 2.103}}, "largest_force_left_ev_angstrom": 0.036, "structure_from_learned_potential": {"lattice_angstrom": [[11.6, 0.0, 0.0], [0.0, 11.6, 0.0], [0.0, 0.0, 11.6]], "sites_fractional": [["O", 0.5626, 0.7851, 0.5043], ["O", 0.6643, 0.987, 0.4444], ["Sc", 0.4237, 0.727, 0.1642], ["O", 0.3839, 0.3106, 0.0122], ["Ga", 0.4935, 0.5016, 0.2969], ["O", 0.1723, 0.5638, 0.0286], ["O", 0.6982, 0.9365, 0.6636], ["Ga", 0.437, 0.3095, 0.4338], ["Ga", 0.6388, 0.688, 0.3966], ["O", 0.122, 0.8935, 0.4698], ["O", 0.8077, 0.3969, 0.564], ["O", 0.5191, 0.3337, 0.2967], ["Ga", 0.2645, 0.5384, 0.47], ["Ga", 0.5593, 0.9348, 0.5765], ["O", 0.1518, 0.6669, 0.754], ["Ga", 0.3102, 0.2799, 0.8522], ["O", 0.7973, 0.3328, 0.3287], ["Sc", 0.0579, 0.8473, 0.8499], ["O", 0.2323, 0.4416, 0.5904], ["Ga", 0.1911, 0.286, 0.5851], ["O", 0.8881, 0.8852, 0.4748], ["O", 0.0703, 0.0241, 0.8635], ["O", 0.4496, 0.3082, 0.7706], ["Ga", 0.264, 0.9607, 0.2021], ["O", 0.1767, 0.2649, 0.7454], ["O", 0.1338, 0.2655, 0.957], ["Ga", 0.1749, 0.2269, 0.3377], ["O", 0.7535, 0.5765, 0.989], ["O", 0.9579, 0.1255, 0.3254], ["O", 0.3907, 0.4654, 0.4131], ["O", 0.9515, 0.4114, 0.9458], ["Ga", 0.8105, 0.2574, 0.6533], ["Ga", 0.1487, 0.7144, 0.1001], ["O", 0.3735, 0.8887, 0.1002], ["O", 0.957, 0.1783, 0.0876], ["O", 0.9383, 0.9939, 0.655], ["Ga", 0.0379, 0.4834, 0.3055], ["Ga", 0.6041, 0.5562, 0.0559], ["O", 0.1463, 0.5749, 0.3726], ["O", 0.3644, 0.6035, 0.7134], ["Ga", 0.8652, 0.1142, 0.1923], ["O", 0.3867, 0.8953, 0.5679], ["Ga", 0.897, 0.7002, 0.4571], ["Sc", 0.2616, 0.999, 0.4792], ["O", 0.1238, 0.8786, 0.2192], ["O", 0.0615, 0.4672, 0.7432], ["Ga", 0.0406, 0.3337, 0.8284], ["O", 0.3273, 0.8827, 0.3445], ["Ga", 0.5351, 0.2134, 0.6737], ["O", 0.5856, 0.4935, 0.6873], ["Ga", 0.6703, 0.831, 0.0569], ["O", 0.6251, 0.942, 0.1642], ["Ga", 0.0128, 0.8618, 0.593], ["Ga", 0.8258, 0.7135, 0.9252], ["O", 0.2973, 0.4441, 0.8517], ["O", 0.7454, 0.7669, 0.3023], ["O", 0.9789, 0.6548, 0.9103], ["O", 0.5796, 0.1694, 0.9857], ["O", 0.4389, 0.1213, 0.1974], ["O", 0.2349, 0.0724, 0.635], ["O", 0.7737, 0.0367, 0.912], ["Ga", 0.4591, 0.4844, 0.7736], ["Ga", 0.7141, 0.9262, 0.3071], ["O", 0.1344, 0.87, 0.6986], ["O", 0.348, 0.8759, 0.8081], ["O", 0.2591, 0.6955, 0.2113], ["Ga", 0.4134, 0.782, 0.443], ["Sc", 0.7304, 0.5378, 0.6428], ["O", 0.9093, 0.5492, 0.3759], ["O", 0.7076, 0.3328, 0.9042], ["O", 0.2849, 0.6967, 0.4998], ["Sc", 0.2832, 0.7602, 0.6817], ["Sc", 0.9277, 0.2475, 0.4335], ["O", 0.8268, 0.7982, 0.0667], ["Ga", 0.8051, 0.4545, 0.9023], ["Ga", 0.9917, 0.6121, 0.7471], ["Ga", 0.3451, 0.0238, 0.7413], ["O", 0.0682, 0.3412, 0.3742], ["O", 0.4831, 0.681, 0.3305], ["O", 0.7542, 0.6409, 0.5057], ["O", 0.2093, 0.2855, 0.1926], ["Sc", 0.0156, 0.9566, 0.3385], ["O", 0.9865, 0.763, 0.3369], ["O", 0.8192, 0.1558, 0.5326], ["Ga", 0.1673, 0.1017, 0.9522], ["Ga", 0.8907, 0.7632, 0.2059], ["O", 0.5921, 0.705, 0.1094], ["Ga", 0.0147, 0.5392, 0.0281], ["Ga", 0.758, 0.919, 0.8106], ["O", 0.2903, 0.2412, 0.4565], ["O", 0.4895, 0.0584, 0.6772], ["O", 0.4499, 0.5369, 0.15], ["Sc", 0.06, 0.1025, 0.6998], ["O", 0.6776, 0.8073, 0.8991], ["O", 0.6362, 0.4006, 0.1106], ["O", 0.8577, 0.9552, 0.2359], ["O", 0.0142, 0.4325, 0.1573], ["O", 0.0007, 0.661, 0.1407], ["O", 0.0611, 0.2035, 0.5473], ["O", 0.6846, 0.197, 0.7279], ["O", 0.167, 0.8207, 0.983], ["Ga", 0.5525, 0.3316, 0.9851], ["Ga", 0.0638, 0.2909, 0.1036], ["Ga", 0.6675, 0.3106, 0.2408], ["O", 0.1901, 0.0685, 0.3306], ["Ga", 0.2174, 0.5208, 0.7354], ["O", 0.2299, 0.08, 0.093], ["O", 0.311, 0.1176, 0.8706], ["O", 0.9323, 0.2378, 0.7565], ["O", 0.8861, 0.8221, 0.8143], ["O", 0.7074, 0.1605, 0.1963], ["O", 0.5147, 0.4861, 0.9324], ["O", 0.3772, 0.6839, 0.9908], ["Ga", 0.3319, 0.2055, 0.1213], ["Ga", 0.5749, 0.0904, 0.1274], ["O", 0.9731, 0.7002, 0.6013], ["O", 0.645, 0.5294, 0.349], ["Ga", 0.8016, 0.9975, 0.5533], ["Ga", 0.7125, 0.1733, 0.8858], ["Ga", 0.7792, 0.4666, 0.4113], ["Ga", 0.3266, 0.8301, 0.9579], ["Sc", 0.3363, 0.5183, 0.0115], ["Sc", 0.1719, 0.7528, 0.35], ["O", 0.835, 0.5524, 0.7739], ["O", 0.5447, 0.2635, 0.5295]]}, "structure_after_r2scan": {"lattice_angstrom": [[11.463, 0.075, 0.038], [0.075, 11.537, 0.218], [0.038, 0.218, 11.765]], "sites_fractional": [["O", 0.5628, 0.7859, 0.4966], ["O", 0.6625, 0.9909, 0.4422], ["Sc", 0.4278, 0.7227, 0.1572], ["O", 0.3865, 0.3081, 0.0123], ["Ga", 0.4916, 0.5021, 0.2965], ["O", 0.1749, 0.5563, 0.0344], ["O", 0.6947, 0.9308, 0.6611], ["Ga", 0.437, 0.3114, 0.4377], ["Ga", 0.6361, 0.6868, 0.3923], ["O", 0.1224, 0.8933, 0.4701], ["O", 0.8104, 0.3961, 0.564], ["O", 0.5148, 0.3322, 0.2985], ["Ga", 0.2625, 0.5412, 0.4696], ["Ga", 0.5567, 0.9335, 0.572], ["O", 0.1479, 0.6701, 0.7549], ["Ga", 0.3103, 0.2777, 0.8538], ["O", 0.7937, 0.3362, 0.3322], ["Sc", 0.0599, 0.8425, 0.8476], ["O", 0.2307, 0.4442, 0.5918], ["Ga", 0.189, 0.2876, 0.5872], ["O", 0.8852, 0.8867, 0.4745], ["O", 0.0741, 0.0202, 0.8637], ["O", 0.4511, 0.3067, 0.7731], ["Ga", 0.2747, 0.9546, 0.1936], ["O", 0.1783, 0.2639, 0.7463], ["O", 0.1373, 0.2615, 0.9572], ["Ga", 0.1751, 0.2372, 0.3389], ["O", 0.7577, 0.572, 0.99], ["O", 0.9433, 0.1281, 0.331], ["O", 0.3916, 0.4688, 0.4155], ["O", 0.9575, 0.4067, 0.9487], ["Ga", 0.8126, 0.2553, 0.6559], ["Ga", 0.1541, 0.7056, 0.0968], ["O", 0.3812, 0.8867, 0.0883], ["O", 0.9582, 0.1763, 0.0898], ["O", 0.9349, 0.9926, 0.6533], ["Ga", 0.0361, 0.49, 0.3007], ["Ga", 0.6068, 0.553, 0.0549], ["O", 0.1477, 0.5769, 0.367], ["O", 0.363, 0.6061, 0.712], ["Ga", 0.8633, 0.116, 0.1953], ["O", 0.3863, 0.8953, 0.5628], ["Ga", 0.8938, 0.7034, 0.4547], ["Sc", 0.258, 0.0043, 0.4772], ["O", 0.1276, 0.8898, 0.2222], ["O", 0.0607, 0.4681, 0.7447], ["Ga", 0.042, 0.3303, 0.8281], ["O", 0.329, 0.894, 0.3412], ["Ga", 0.5355, 0.2131, 0.6758], ["O", 0.5854, 0.4937, 0.687], ["Ga", 0.6725, 0.833, 0.0591], ["O", 0.627, 0.9386, 0.1675], ["Ga", 0.0102, 0.8608, 0.5912], ["Ga", 0.8252, 0.7132, 0.9295], ["O", 0.2972, 0.4439, 0.8519], ["O", 0.75, 0.767, 0.3056], ["O", 0.9793, 0.6509, 0.9136], ["O", 0.5841, 0.1652, 0.9901], ["O", 0.4341, 0.1136, 0.1996], ["O", 0.2346, 0.0757, 0.6329], ["O", 0.7767, 0.0301, 0.9068], ["Ga", 0.4593, 0.4838, 0.7749], ["Ga", 0.7176, 0.9264, 0.3107], ["O", 0.132, 0.8746, 0.6953], ["O", 0.3469, 0.874, 0.8022], ["O", 0.2616, 0.7037, 0.2093], ["Ga", 0.4128, 0.786, 0.4369], ["Sc", 0.7329, 0.5351, 0.6438], ["O", 0.9077, 0.554, 0.3726], ["O", 0.7114, 0.3298, 0.906], ["O", 0.2837, 0.6993, 0.4958], ["Sc", 0.2829, 0.7642, 0.6765], ["Sc", 0.923, 0.2511, 0.4359], ["O", 0.8303, 0.7968, 0.0669], ["Ga", 0.8092, 0.4511, 0.9045], ["Ga", 0.9885, 0.6135, 0.7484], ["Ga", 0.3439, 0.0265, 0.7406], ["O", 0.0645, 0.3462, 0.3743], ["O", 0.4803, 0.6855, 0.3257], ["O", 0.7514, 0.6353, 0.5025], ["O", 0.2079, 0.288, 0.1903], ["Sc", 0.019, 0.9651, 0.3388], ["O", 0.9885, 0.7683, 0.3373], ["O", 0.8133, 0.1582, 0.5367], ["Ga", 0.1675, 0.0967, 0.9534], ["Ga", 0.8967, 0.7693, 0.206], ["O", 0.5986, 0.7005, 0.1094], ["Ga", 0.0138, 0.5374, 0.0312], ["Ga", 0.7561, 0.9169, 0.8066], ["O", 0.2886, 0.2458, 0.458], ["O", 0.4879, 0.0583, 0.6729], ["O", 0.4492, 0.5349, 0.1496], ["Sc", 0.0591, 0.0977, 0.6998], ["O", 0.6767, 0.8079, 0.9036], ["O", 0.6375, 0.396, 0.1108], ["O", 0.8611, 0.954, 0.2339], ["O", 0.0082, 0.4305, 0.1587], ["O", 0.0053, 0.6595, 0.1458], ["O", 0.0544, 0.2113, 0.5553], ["O", 0.6847, 0.197, 0.7327], ["O", 0.1689, 0.8171, 0.9816], ["Ga", 0.5577, 0.3286, 0.987], ["Ga", 0.0616, 0.2918, 0.1001], ["Ga", 0.6656, 0.3099, 0.2456], ["O", 0.1754, 0.0797, 0.3421], ["Ga", 0.2164, 0.5226, 0.7343], ["O", 0.2298, 0.0797, 0.0943], ["O", 0.3127, 0.1127, 0.8708], ["O", 0.9312, 0.2352, 0.7625], ["O", 0.8861, 0.8172, 0.812], ["O", 0.7037, 0.159, 0.2031], ["O", 0.518, 0.4851, 0.9323], ["O", 0.3791, 0.6798, 0.9886], ["Ga", 0.3294, 0.2049, 0.1226], ["Ga", 0.5744, 0.0883, 0.1322], ["O", 0.9694, 0.6993, 0.5995], ["O", 0.643, 0.5303, 0.3454], ["Ga", 0.7986, 0.9991, 0.552], ["Ga", 0.7162, 0.1704, 0.8873], ["Ga", 0.7781, 0.4699, 0.4124], ["Ga", 0.3299, 0.8273, 0.9515], ["Sc", 0.3402, 0.5115, 0.0104], ["Sc", 0.1709, 0.7571, 0.347], ["O", 0.8344, 0.5502, 0.7751], ["O", 0.5467, 0.2686, 0.5337]]}, "run_times": ["r²SCAN and HSE06 on the channel's crystal in our DFT code (8 atoms): 8 s on 16 vCPUs (Intel Xeon).", "melt, quench and vibrations of the glass with PET-MAD, 6 runs (125 atoms): 1,047 to 1,181 s each on 4 vCPUs (Intel Xeon).", "r²SCAN relaxation of the glass in our DFT code, 6 runs (125 atoms): 151 to 430 s each on 16 vCPUs (AMD EPYC, Intel Xeon).", "levels of the glass in our DFT code, once with HSE06 and twice with dielectric-dependent PBE0, 6 runs (125 atoms): 502 to 1,189 s each on 16 vCPUs (AMD EPYC, Intel Xeon).", "melt and quench of the insulator on the channel with PET-MAD, 10 runs (290 atoms): 743 to 1,878 s each on 16 vCPUs (AMD EPYC, Intel Xeon).", "r²SCAN relaxation of the stack in our DFT code, 10 runs (386 atoms): 214 to 629 s each on 16 vCPUs (AMD EPYC, Intel Xeon)."]}